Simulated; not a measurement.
{"step": "CH3CH(CH2)CH3* → CH3C(CH2)CH3* + H*", "abbreviations": {"CH3CH(CH2)CH3": "isobutyl, C4H9"}, "face": "RuAl(110)", "about": "Part of a network of reactions for the thermal atomic layer deposition of RuAl on itself. The slab was cut from the crystal at rev-vdW-DF2's lattice (a = 2.993 Å), and is 6.3 Å thick, with its lowest 50% of atoms held and Al and Ru outermost. In rev-vdW-DF2 its surface energy is 42% above that of the lowest face that was tried, (100), at chemical potentials midway between those of the film's equilibria with its two neighbouring solids. In rev-vdW-DF2's tests of this slab with Cl, CO and an adatom, a finer k-mesh than the energies' moved an energy of adsorption by up to 0.007 eV (0.4%), a wider cell (where the site was the same) by 0.01 eV (0.6%), and more held layers by 0.05 eV (2.7%), where the percentages are of those energies' mean size. The clean slab has no moment in rev-vdW-DF2, but r²SCAN+rVV10 has a magnetic state that is 1 meV an atom lower, which isn't used.", "method": "Plane-wave PAW DFT in our DFT code. rev-vdW-DF2 made the structures and vibrations, from starts that learned potentials proposed, and r²SCAN+rVV10, optB88-vdW and RPBE are single points on those structures. optB88-vdW is close kin to rev-vdW-DF2, so their agreement shows little, and RPBE has no dispersion, so it binds large fragments too weakly. A star marks what is adsorbed. Each fragment is alone in its cell on a clean face, where a film that grows is crowded and rough. Energies are electronic, with no zero-point energy unless they say so. The slab is Al32Ru32, with its lowest 32 atoms held, in a cell of 1.01 nm² by 25 Å, with a dipole correction. Its k-mesh is 2×2 shifted for structures and 3×3 for energies, which are extrapolated from a Gaussian smearing of 0.2 eV. Each energy had a search for lower electronic states. rev-vdW-DF2's also tested for a magnet, and the other methods have spin only where it found one. Wavenumbers are with the slab held still, so by the reduced mass the stretch of a bond to one of its atoms is too low, by up to about half where that atom is much the lighter. Reactants and products are each at their lowest found, and apart, from runs that aren't among those timed here. Atoms count as bonded within 1.22 times the sum of their covalent radii plus 0.1 Å, and hollows of different stacking aren't told apart.", "search": "The learned potential PET-MAD began 18 scans and 40 guesses with the bonds half made, and refined the lowest, which it also tried at 24 other places. Another learned potential climbed from 32 copies of the lowest tops. DFT tried 2 of the lowest paths, and a lower one may exist. Moves between sites and conformers are taken to be faster than the step. One calculator jumped between all these structures, which is the likely cause of any warning on its trajectory's energy.", "known_errors": ["Against 15 barriers of small molecules on Ru, Rh, Ir and NiAl, derived from measurements (three are those of functionals that match molecular beams, one of them RPBE), the mean absolute error was 0.41 eV (46% of the mean size) in rev-vdW-DF2, 0.50 (55%) in r²SCAN+rVV10, 0.35 (39%) in optB88-vdW and 0.16 (18%) in RPBE. On average rev-vdW-DF2 put the 7 from the gas 0.56 eV (77%) too low, the 5 splittings on the surface 0.29 eV (31%) too low and the 3 recombinations 0.28 eV (22%) too high. In rev-vdW-DF2, 29 differences between them of over 0.2 eV (0.87 on average) were 58% off, and 86% had the right sign. So rev-vdW-DF2 missed our pass mark (0.2 eV and 25%, with differences under 50% off and 85% right in sign). RPBE met it. Trends between faces are barely tested. No measured case had a halogen, a precursor or a large ligand, or was on Mo or a silicide.", "A random 162 steps were searched again on PET-MAD alone, about three times as hard and from another seed. In rev-vdW-DF2 its top was over 0.1 eV lower (about 14% of a typical barrier) in 24, and that much higher in 11. Only 10 of the lower ones were converged saddles that lead to the products, and those were at most 0.5 eV lower.", "As a test of the program alone, VASP made r²SCAN+rVV10 single points on the same structures for 1099 steps of smaller fragments without spin. Its barriers differed from our DFT code's by a mean 0.004 eV (0.6% of their mean size), and by at most 0.03."], "outcome": "The top is a saddle that was converged on DFT's forces, with a negative curvature along its mode. DFT relaxations from its two sides gave the structures before and after it. Those could stop at 0.05 eV/Å, so either may be a shelf and no true minimum.", "top_above_the_reactants_eV": {"rev-vdW-DF2": 0.09, "r²SCAN+rVV10": 0.09, "optB88-vdW": 0.11, "RPBE": 0.13, "range": "0.04 eV, 38% of their mean size (0.02 eV without RPBE)"}, "reaction_energy_eV": {"rev-vdW-DF2": -0.44, "r²SCAN+rVV10": -0.46, "optB88-vdW": -0.42, "RPBE": -0.34, "range": "0.12 eV, 29% of their mean size (0.04 eV without RPBE)", "signs": "agree"}, "rates": {"about": "By transition-state theory, at kT/h over the highest in free energy of the top and the two sides, with no tunnelling, diffusion or count of equivalent paths. Where two fragments meet, a constant is per site, and is to be multiplied by both coverages. The adsorbate's atoms vibrate harmonically on a rigid slab, with imaginary modes and those under 50 cm⁻¹ raised to that, which understates the entropy of what is loosely bound.", "°C": [200, 300, 400], "forward": {"rev-vdW-DF2_zero_point_change_to_the_top_eV": -0.1, "rev-vdW-DF2_prefactor_over_the_top_at_300_°C_per_s": "8.8e+12", "log10_rate_constant_per_s": {"rev-vdW-DF2": [13.0, 13.0, 13.1], "r²SCAN+rVV10": [12.9, 13.0, 13.0], "optB88-vdW": [12.7, 12.8, 12.9], "RPBE": [12.5, 12.6, 12.7], "range": [0.5, 0.4, 0.4], "range_without_RPBE": [0.3, 0.2, 0.2]}}, "backward": {"rev-vdW-DF2_zero_point_change_to_the_top_eV": 0.0, "rev-vdW-DF2_prefactor_over_the_top_at_300_°C_per_s": "9.1e+12", "log10_rate_constant_per_s": {"rev-vdW-DF2": [7.3, 8.3, 9.0], "r²SCAN+rVV10": [7.0, 8.1, 8.9], "optB88-vdW": [7.2, 8.2, 9.0], "RPBE": [7.8, 8.7, 9.4], "range": [0.8, 0.6, 0.5], "range_without_RPBE": [0.3, 0.2, 0.1]}}}, "in_rev-vdW-DF2": {"apart": {"CH3CH(CH2)CH3*": "C to 1 Al and 2 Ru; H to 1 Ru (×2); C to 1 Ru", "CH3C(CH2)CH3*": "C to 1 Al and 2 Ru; C to 1 Ru", "H*": "H to 2 Ru"}, "along_the_path": {"before": {"eV_against_the_top_on_the_structures_mesh": -0.09, "parting_C4–H5_Å": 1.22, "bonded": "C to 1 Al and 2 Ru; H to 1 Ru (×2); C to 1 Ru"}, "top": {"eV_against_the_top_on_the_structures_mesh": 0.0, "parting_C4–H5_Å": 1.53, "bonded": "C to 1 Al and 2 Ru; H to 1 Ru (×2); C to 1 Ru"}, "after": {"eV_against_the_top_on_the_structures_mesh": -0.53, "parting_C4–H5_Å": 2.47, "bonded": "C to 1 Al and 2 Ru; H to 1 Ru; C to 1 Ru; H to 1 Al and 2 Ru"}}, "at_the_top": {"bonds_to_the_slab_Å": {"C1–Ru(s)": [2.22, 2.4], "C1–Al(s)": [2.45], "H3–Ru(s)": [1.99], "C4–Ru(s)": [2.28], "H5–Ru(s)": [1.67]}, "own_bonds_Å": {"C1–H3": 1.15, "C1–C4": 1.48, "C4–C6": 1.52, "C4–C10": 1.53}, "bader_charge_e": -0.4, "bader_charges_e": {"C1": -0.36, "C4": -0.04, "C6": 0.03, "C10": 0.03}, "work_function_eV": {"clean": 4.91, "with_it": 4.13}, "d_band_centre_of_the_bonded_atoms_when_clean_eV": -0.83, "largest_move_of_a_slab_atom_Å": 0.26, "wavenumbers_cm-1": "720i 66 80 119 177 229 247 264 385 396 435 510 587 748 788 924 976 985 1052 1063 1140 1193 1237 1323 1352 1371 1414 1423 1438 1441 1871 2393 2899 2916 2926 2978 2991 2999 3015", "structure_Å": "C1 0.00 0.00 1.82; H2 0.81 -0.66 2.17; H3 -1.00 -0.55 1.97; C4 0.05 1.32 2.48; H5 0.28 2.52 1.56; C6 -1.23 1.81 3.14; H7 -1.24 2.90 3.26; H8 -1.31 1.36 4.14; H9 -2.13 1.53 2.57; C10 1.27 1.55 3.36; H11 1.11 1.04 4.33; H12 2.18 1.15 2.90; H13 1.43 2.62 3.56; Al(s) 1.25 -0.94 -0.07; Ru(s) 0.32 1.51 0.22; Ru(s) -1.39 -0.83 0.05"}}, "run_times": ["a search for a fragment's poses with the learned potential PET-MAD (77 atoms): 475 s on 16 vCPUs (Intel Xeon).", "a search for a step's saddles with the learned potential PET-MAD (77 atoms): 637 s on 16 vCPUs (AMD EPYC).", "rev-vdW-DF2 search for a saddle and its ends in our DFT code, with the learned potential PET-MAD choosing the steps (77 atoms): 352 s on 16 vCPUs (AMD EPYC).", "rev-vdW-DF2 relaxation of a slab in our DFT code (64 atoms): 22 s on 16 vCPUs (AMD EPYC).", "rev-vdW-DF2 single point on a slab in our DFT code, with a search for lower electronic states, 3 runs (64 to 77 atoms): 15 to 615 s each on 16 vCPUs (AMD EPYC, Intel Xeon).", "r²SCAN+rVV10 single point on a slab in our DFT code, with a search for lower electronic states, 2 runs (64 to 77 atoms): 202 to 317 s each on 16 vCPUs (Intel Xeon).", "optB88-vdW single point on a slab in our DFT code, with a search for lower electronic states, 2 runs (64 to 77 atoms): 29 to 124 s each on 16 vCPUs (AMD EPYC, Intel Xeon).", "RPBE single point on a slab in our DFT code, with a search for lower electronic states, 2 runs (64 to 77 atoms): 24 to 39 s each on 16 vCPUs (AMD EPYC).", "searches for saddles and their ends with a learned potential, and not DFT (77 atoms): 7 s on one shared H100.", "rev-vdW-DF2 force constants of an adsorbate by finite differences in our DFT code, 3 runs (77 atoms): 280 to 709 s each on 16 vCPUs (AMD EPYC, Intel Xeon)."]}